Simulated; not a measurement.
{"formula": "PbMgFe2O6", "space_group": "R3", "property": "effective masses", "method": {"name": "r²SCAN+U without spin–orbit coupling or phonons, as the bare bands' conductivity masses, averaged over each edge's carriers at 300 K", "program": "The DFT code and BoltzTraP2 26.3.1", "known_error": "We have no test on magnets, whose masses depend strongly on the functional and the U."}, "notes": ["A carrier's mass is the harmonic mean over directions.", "The distance to the next band is the least at one k-point, among the states within 0.1 eV of the edge.", "A density-of-states mass is that of one band with both spins which would hold as many carriers.", "Spin–orbit coupling on its heavy atoms can change the masses markedly.", "The moments are held in their order, which a real crystal may have lost at 300 K. Another order, even of nearly the same energy, can halve or double a heavy mass.", "These masses can depend strongly on the U, and with the same U two codes differed by a quarter in one of our tests. Real carriers in such a crystal may hop as small polarons, which are left out.", "Coordinates of k are in the reciprocal axes of the conventional cell.", "The remaining notes are on the crystal's structure and ground state.", "In our tests on oxides, the gap in r²SCAN with a U missed measured ones by 0.5 eV on average, and was about as often too wide as too narrow.", "r²SCAN+U can choose the wrong magnetic order, or give one to a crystal that really has none."], "caution": "Some of these results are doubtful; see the notes after them.", "values": {"electron_mass_mₑ": 0.43, "electron_masses_by_direction_mₑ": {"in the ab plane": 0.36, "along c": 0.67}, "electron_density_of_states_mass_mₑ": 0.27, "effective_density_of_conduction_states_at_300_K_per_cm3": 3.5e+18, "conduction_bottom_at": "Γ", "distance_to_the_next_conduction_band_of_its_spin_eV": 1.46, "distance_to_the_conduction_bottom_of_the_other_spin_eV": 0.24, "hole_mass_mₑ": 2.3, "hole_masses_by_direction_mₑ": {"in the ab plane": 2.1, "along c": 3.1}, "hole_density_of_states_mass_mₑ": 3.9, "effective_density_of_valence_states_at_300_K_per_cm3": 1.9e+20, "valence_top_at": "near k = (0, 0, 1)", "distance_to_the_next_valence_band_of_its_spin_eV": 0.0, "distance_to_the_valence_top_of_the_other_spin_eV": 0.01}, "structure": {"cell": {"a": 5.244, "c": 13.992}, "sites": [["Pb", "3a", 0, 0, 0], ["Mg", "3a", 0, 0, 0.4943], ["Fe", "3a", 0, 0, 0.2802], ["Fe", "3a", 0, 0, 0.7882], ["O", "9b", 0.019, 0.6455, 0.552], ["O", "9b", 0.0236, 0.3891, 0.0544]], "relaxed_in": "r²SCAN+U (U = 2.5 eV on Fe)", "starting_structure": "a calculated one from the Alexandria database"}, "ground_state": {"method": "r²SCAN+U", "program": "dft", "energy_above_hull_meV_per_atom": 35, "magnetic_order": "ferrimagnetic"}, "notes_on_the_results": {"notes": ["HSE06 puts the valence top near k = (0, 0, 0.75), so the holes' masses may differ from these.", "The remaining notes are on the crystal's structure and ground state.", "Its opposed Fe moments are equal, as in an antiferromagnet, and it counts as ferrimagnetic only because no symmetry relates their sites."]}, "run_times": {"this_property": ["r²SCAN+U single point with band energies, 5 runs (10 atoms, 7×7×7 k-mesh, spin-polarised): from 17 s (bands at 78 k-points) to 54 s (bands at 289 k-points) on 16 vCPUs (Intel Xeon), summing to 3.1 min.", "r²SCAN+U single point with band energies (10 atoms, 7×7×7 k-mesh, bands at 1 k-point, spin-polarised): 23 s on 4 vCPUs (Intel Xeon).", "BoltzTraP2, band interpolation and Boltzmann transport (10 atoms, 6 bands, 596 irreducible k-points): 13 s on 4 vCPUs (AMD EPYC).", "Together these used 52 vCPU-minutes."]}}